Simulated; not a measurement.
{"formula": "ScPSe3S", "space_group": "P-1", "property": "band gap", "method": {"name": "HSE06, without phonons or spin–orbit coupling, but for the values that name the coupling", "program": "dft", "known_error": "In our tests on 150 semiconductors to which it gave 1 to 4 eV, HSE06 missed the measured gap by 0.3 eV on average, and was up to about 1 eV too narrow in ionic ones."}, "notes": ["HSE06's band edges were sought on its k-mesh, at points where the ground state's bands lie at or near their edges, and where its own levels pointed to a narrower gap. So a place that symmetry doesn't fix is usually taken from those bands, and is only rough.", "Coordinates of k are in the reciprocal axes of the conventional cell."], "caution": "The crystal's structure or ground state is in some doubt; see the notes after the results.", "values": {"band_gap_eV": 2.06, "gap_type": "indirect, but nearly direct", "valence_top_at": "Γ", "conduction_bottom_at": "near k = (0.06, 0.02, 0.27)", "least_direct_gap_eV": 2.09, "least_direct_gap_at": "Γ", "band_gap_with_spin_orbit_eV": 2.04}, "structure": {"cell": {"a": 6.424, "b": 6.786, "c": 6.842, "alpha": 82.55, "beta": 88.5, "gamma": 81.86}, "sites": [["Sc", "2i", 0.2057, 0.193, 0.0664], ["P", "2i", 0.3141, 0.7735, 0.8087], ["Se", "2i", 0.0792, 0.0462, 0.7369], ["Se", "2i", 0.1104, 0.5446, 0.7695], ["Se", "2i", 0.4046, 0.7761, 0.1189], ["S", "2i", 0.4224, 0.2469, 0.3578]], "relaxed_in": "r²SCAN+rVV10", "starting_structure": "a calculated one from the Open Quantum Materials Database"}, "ground_state": {"method": "r²SCAN+rVV10", "program": "dft", "energy_above_hull_meV_per_atom": 8, "band_gap_eV": 1.46, "magnetic_order": "none"}, "notes_on_the_results": {"notes": ["At their nearest, the two edges' k-points lie 0.25 Å⁻¹ apart.", "The gap with spin–orbit coupling is HSE06's, less the 0.02 eV that the coupling takes from the gap in r²SCAN on this structure.", "The remaining notes are on the crystal's structure and ground state.", "Another structure of this formula, one from OQMD in space group P-1 too but with its atoms arranged differently, lies 6 meV per atom below the crystal."]}, "run_times": {"this_property": ["HSE06 single point with band energies (12 atoms, 60 k-points, bands at 7 k-points): 34 s on 32 vCPUs (AMD EPYC).", "r²SCAN single point (12 atoms, 36 k-points): 15 s on 4 vCPUs (AMD EPYC).", "r²SCAN single point (12 atoms, 144 k-points): 12 s on 16 vCPUs (AMD EPYC).", "r²SCAN single point with band energies, 2 runs (12 atoms, 36 k-points): 8 s (bands at 51 k-points) and 15 s (bands at 126 k-points) on 16 vCPUs (AMD EPYC).", "r²SCAN single point with band energies (12 atoms, 36 k-points, bands at 30 k-points): 18 s on 4 vCPUs (AMD EPYC).", "r²SCAN+SOC single point with band energies (12 atoms, 36 k-points, with a search for the band edges over many further k-points): 20 s on 16 vCPUs (AMD EPYC).", "Together these used 35 vCPU-minutes.", "Of these, the runs added for a study of the band edges with spin–orbit coupling (methods run: r²SCAN, r²SCAN+SOC) used 17 vCPU-minutes.", "A calculation may also rest on runs that weren't added for it."]}}